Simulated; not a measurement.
{"material": "BiScO₃/BaZrO₃ on LaInO₃(001)", "family": "junctions of perovskite oxides", "design": {"substrate": "LaInO3", "face": "001", "first": "BiScO3", "second": "BaZrO3"}, "junction": "BiScO₃/BaZrO₃ on LaInO₃(001)", "structure": "perovskite", "substrate": "LaInO₃", "face": "(001)", "method": {"program": "dft", "version": "0.2.0 for most permittivities and relaxations of superlattices", "settings": "PAW at 520 eV. Each layer is relaxed in r²SCAN as a strained bulk crystal. Its band edges are those of a dielectric-dependent hybrid, which is PBE0 with its share of exact exchange set once to the inverse of the layer's electronic permittivity in r²SCAN. r²SCAN adds the shifts from a finer k-mesh and from spin–orbit coupling. The potentials at the atoms of an r²SCAN superlattice line up the two layers, whose middles are held while the interfaces relax, and the barriers are the mean of its two interfaces'."}, "check_against_measurements": {"summary": "The barrier for holes was compared with five measured junctions (Schafranek et al., 2011; Treske et al., 2015; Baniecki et al., 2017; Kim et al., 2019; Hoffmann et al., 2026), which are too few for a verdict. Two of the five are photoemission values that their authors think 0.3 and 0.4 eV too small, and two more junctions were left out since laboratories disagree. Its mean error was 0.58 eV in a value, more than the measured values' mean size of 0.34 eV, and 0.43 eV in a change between two junctions, which beats predicting no change (0.73 eV) only through one of the five. Two barriers calculated as 1.1 eV were measured as 0.16 and 0.30 eV, and one calculated as −0.54 eV as 0.15 eV. HSE06, which hadn't been chosen beforehand, did better on the same five, with 0.37 eV in a value and 0.16 eV in a change. The barrier for electrons did worse than predicting no change, with a mean error of 1.2 eV on six junctions, whose values were derived from valence offsets and gaps, or from tunnelling fits that their authors call underestimates (Kim et al., 2017 and 2019; Cho et al., 2021). Alloys and the gaps are unchecked.", "properties": {"barrier for holes": {"bar": "missed, with too few cases, an error in a change of 0.43 eV, against a bar of 0.35 and 0.73 for predicting no change, and an error in a value of 0.58 eV, against a bar of 0.17", "least_change_taken_as_resolved": "0.75 eV"}}, "failed": {"barrier for electrons": "an error in a change of 0.83 eV, against a bar of 0.13 and 0.27 for predicting no change"}}, "warnings": "An alloy is one small ordered cell, the interfaces are undoped, and the atoms don't vibrate. Whether a layer could be grown, or would relax its strain, separate or take another structure, is untested. Each bulk layer keeps a centre of inversion, so a ferroelectric is calculated unpolarised. The superlattice's free planes can polarise. In five junctions with a titanate, barring their moves in the plane changed the r²SCAN line-up by up to 0.05 eV. Relaxed in the DFT code's r²SCAN, eleven alloys' lattice constants lay from 0.1% below to 0.8% above the interpolated ones, so an alloy's strains can be out by that much. Two B cations in equal amounts are in rock-salt order, whose gap may be far from a random alloy's. The layers share an AO plane at one interface and a BO₂ plane at the other, and the barriers are the mean of the two. Those planes leave no charge even where the cations' valences differ, so any electron gas is left out.", "definitions": "The barrier for electrons is the second layer's conduction edge less the first's, and that for holes is the first's valence edge less the second's. Of the four methods, the last is the result, and the only one that the check against measurements speaks of. The substrate only sets the lattice in the plane. Strain is positive under tension, against a lattice that in an alloy is interpolated linearly between calculated ones.", "barriers_from_the_first_layer_into_the_second_eV": {"r²SCAN": {"electrons": 0.292, "holes": 0.336}, "HSE06": {"electrons": 0.353, "holes": 0.625}, "dielectric-dependent hybrid": {"electrons": 0.518, "holes": 0.854}, "that hybrid with spin–orbit coupling": {"electrons": 1.021, "holes": 0.821}}, "calculated_alignment": "straddling (type I)", "layers": [{"material": "BiScO₃", "is_an_ordered_model_of_an_alloy": false, "strains_along_the_cell_vectors_in_the_plane_percent": [2.49, 2.49], "principal_strains_in_the_plane_percent": [2.49, 2.49], "strain_along_the_growth_percent": -2.17, "mean_bonds_A": {"Sc–O": 2.146}, "mean_B_O_B_angles_degrees": {"in the plane": 144.0, "across the plane": 139.9}, "electronic_permittivity_r2scan": 6.05, "share_of_exact_exchange": 0.165, "orbitals_of_the_edges_r2scan": {"valence": {"O 2p": 0.749, "Sc 3d": 0.029, "Bi 6s": 0.181, "Bi 6p": 0.033}, "conduction": {"O 2s": 0.136, "O 2p": 0.133, "Sc 3s": 0.005, "Sc 4s": 0.019, "Sc 3d": 0.177, "Bi 6p": 0.529}}, "gap_eV": {"r²SCAN": 3.19, "HSE06": 3.815, "dielectric-dependent hybrid": 3.919, "that hybrid with spin–orbit coupling": 3.423}, "structure_before_relaxing_A": {"symbols": ["O", "O", "O", "O", "O", "O", "O", "O", "O", "O", "O", "O", "Sc", "Sc", "Sc", "Sc", "Bi", "Bi", "Bi", "Bi"], "cell": [[5.839, 0.0, 0.0], [0.0, 5.839, 0.0], [0.0, 0.0, 7.938858]], "positions": [[1.313775, 1.605725, -0.198466], [4.233275, 1.313775, 0.198466], [1.605725, 4.525225, -0.198466], [4.525225, 4.233275, 0.198466], [0.291958, 0.0, 1.984714], [2.627542, 2.9195, 1.984714], [1.313775, 1.605725, 4.167895], [4.233275, 1.313775, 3.770963], [1.605725, 4.525225, 4.167895], [4.525225, 4.233275, 3.770963], [-0.291958, 0.0, 5.954143], [3.211458, 2.9195, 5.954143], [0.0, 0.0, 0.0], [2.9195, 2.9195, 0.0], [0.0, 0.0, 3.969429], [2.9195, 2.9195, 3.969429], [2.9195, 0.0, 1.984714], [0.0, 2.9195, 1.984714], [2.9195, 0.0, 5.954143], [0.0, 2.9195, 5.954143]]}, "structure_after_relaxing_A": {"symbols": ["O", "O", "O", "O", "O", "O", "O", "O", "O", "O", "O", "O", "Sc", "Sc", "Sc", "Sc", "Bi", "Bi", "Bi", "Bi"], "cell": [[5.839, 0.0, 0.0], [0.0, 5.839, 0.0], [0.0, 0.0, 7.882431]], "positions": [[1.083986, 1.80364, 7.444541], [4.003486, 1.11586, 0.437889], [1.835514, 4.72314, 7.444541], [4.755014, 4.03536, 0.437889], [0.69258, 0.191685, 1.970608], [2.22692, 3.111185, 1.970608], [1.083986, 1.80364, 4.379105], [4.003486, 1.11586, 3.503326], [1.835514, 4.72314, 4.379105], [4.755014, 4.03536, 3.503326], [5.14642, -0.191685, 5.911823], [3.61208, 2.727815, 5.911823], [0.0, 0.0, -0.0], [2.9195, 2.9195, -0.0], [0.0, 0.0, 3.941215], [2.9195, 2.9195, 3.941215], [2.948356, -0.191899, 1.970608], [-0.028856, 2.727601, 1.970608], [2.890644, 0.191899, 5.911823], [0.028856, 3.111399, 5.911823]]}}, {"material": "BaZrO₃", "is_an_ordered_model_of_an_alloy": false, "strains_along_the_cell_vectors_in_the_plane_percent": [-1.82, -1.82], "principal_strains_in_the_plane_percent": [-1.82, -1.82], "strain_along_the_growth_percent": 1.19, "mean_bonds_A": {"Zr–O": 2.093}, "mean_B_O_B_angles_degrees": {"in the plane": 167.8, "across the plane": 180.0}, "electronic_permittivity_r2scan": 4.5, "share_of_exact_exchange": 0.222, "orbitals_of_the_edges_r2scan": {"valence": {"O 2p": 0.99}, "conduction": {"O 2p": 0.009, "Zr 4d": 0.991}}, "gap_eV": {"r²SCAN": 3.818, "HSE06": 4.793, "dielectric-dependent hybrid": 5.291, "that hybrid with spin–orbit coupling": 5.265}, "structure_before_relaxing_A": {"symbols": ["O", "O", "O", "O", "O", "O", "O", "O", "O", "O", "O", "O", "Zr", "Zr", "Zr", "Zr", "Ba", "Ba", "Ba", "Ba"], "cell": [[5.839, 0.0, 0.0], [0.0, 5.839, 0.0], [0.0, 0.0, 8.50299]], "positions": [[1.313775, 1.605725, -0.212583], [4.233275, 1.313775, 0.212583], [1.605725, 4.525225, -0.212583], [4.525225, 4.233275, 0.212583], [0.291939, 0.0, 2.125748], [2.627561, 2.9195, 2.125748], [1.605725, 1.313775, 4.464078], [4.525225, 1.605725, 4.038912], [1.313775, 4.233275, 4.464078], [4.233275, 4.525225, 4.038912], [-0.291939, 0.0, 6.377243], [3.211439, 2.9195, 6.377243], [0.0, 0.0, 0.0], [2.9195, 2.9195, 0.0], [0.0, 0.0, 4.251495], [2.9195, 2.9195, 4.251495], [2.9195, 0.0, 2.125748], [0.0, 2.9195, 2.125748], [2.9195, 0.0, 6.377243], [0.0, 2.9195, 6.377243]]}, "structure_after_relaxing_A": {"symbols": ["O", "O", "O", "O", "O", "O", "O", "O", "O", "O", "O", "O", "Zr", "Zr", "Zr", "Zr", "Ba", "Ba", "Ba", "Ba"], "cell": [[5.839, 0.0, 0.0], [0.0, 5.839, 0.0], [0.0, 4.6e-05, 8.510154]], "positions": [[1.30317, 1.616388, 8.51029], [4.22267, 1.303158, -0.000137], [1.61633, 4.535888, 8.51029], [4.53583, 4.222658, -0.000137], [-3e-05, 1.1e-05, 2.127538], [2.91953, 2.919511, 2.127538], [1.61633, 1.303181, 4.25494], [4.53583, 1.616365, 4.255214], [1.30317, 4.222681, 4.25494], [4.22267, 4.535865, 4.255214], [5.83903, 3.4e-05, 6.382615], [2.91947, 2.919534, 6.382615], [0.0, -0.0, 0.0], [2.9195, 2.9195, 0.0], [-0.0, 2.3e-05, 4.255077], [2.9195, 2.919523, 4.255077], [2.919559, 1.1e-05, 2.127538], [-5.9e-05, 2.919511, 2.127538], [2.919441, 3.4e-05, 6.382615], [5.9e-05, 2.919534, 6.382615]]}}], "superlattice": {"thicknesses_A": {"BaZrO₃": 23.4, "BiScO₃": 25.6}, "atoms_held": [1, 3, 6, 8, 11, 14, 17, 20, 23, 26, 29, 31, 34, 36, 39, 42, 45, 48, 51, 53, 56, 59, 63, 66, 70, 73, 76, 79, 82, 85, 89, 92, 95, 98, 102, 105, 108, 111, 115, 118], "structure_before_relaxing_A": {"symbols": ["O", "O", "O", "O", "O", "O", "O", "O", "O", "O", "O", "O", "O", "O", "O", "O", "O", "O", "O", "O", "O", "O", "O", "O", "O", "O", "O", "O", "O", "O", "O", "O", "O", "Zr", "Zr", "Zr", "Zr", "Zr", "Zr", "Zr", "Zr", "Zr", "Zr", "Zr", "Ba", "Ba", "Ba", "Ba", "Ba", "Ba", "Ba", "Ba", "Ba", "Ba", "Ba", "O", "O", "O", "O", "O", "O", "O", "O", "O", "O", "O", "O", "O", "O", "O", "O", "O", "O", "O", "O", "O", "O", "O", "O", "O", "O", "O", "O", "O", "O", "O", "O", "O", "O", "O", "O", "O", "O", "O", "Sc", "Sc", "Sc", "Sc", "Sc", "Sc", "Sc", "Sc", "Sc", "Sc", "Sc", "Sc", "Sc", "Bi", "Bi", "Bi", "Bi", "Bi", "Bi", "Bi", "Bi", "Bi", "Bi", "Bi", "Bi", "Bi"], "cell": [[5.839, 0.0, 0.0], [0.0, 5.839, 0.0], [0.0, 0.000127, 49.020824]], "positions": [[1.30317, 1.616342, 0.000136], [1.30317, 1.616388, 8.51029], [1.30317, 1.616434, 17.020444], [4.22267, 1.303204, 8.510017], [4.22267, 1.30325, 17.020171], [1.61633, 4.535842, 0.000136], [1.61633, 4.535888, 8.51029], [1.61633, 4.535934, 17.020444], [4.53583, 4.222704, 8.510017], [4.53583, 4.22275, 17.020171], [5.83897, 1.1e-05, 2.127538], [5.83897, 5.7e-05, 10.637692], [5.83897, 0.000103, 19.147846], [2.91953, 2.919511, 2.127538], [2.91953, 2.919557, 10.637692], [2.91953, 2.919603, 19.147846], [1.61633, 1.303181, 4.25494], [1.61633, 1.303227, 12.765094], [1.61633, 1.303273, 21.275248], [4.53583, 1.616365, 4.255214], [4.53583, 1.616411, 12.765368], [4.53583, 1.616457, 21.275522], [1.30317, 4.222681, 4.25494], [1.30317, 4.222727, 12.765094], [1.30317, 4.222773, 21.275248], [4.22267, 4.535865, 4.255214], [4.22267, 4.535911, 12.765368], [4.22267, 4.535957, 21.275522], [3e-05, 3.4e-05, 6.382615], [3e-05, 8e-05, 14.892769], [2.91947, 2.919534, 6.382615], [2.91947, 2.91958, 14.892769], [2.91947, 2.919626, 23.402923], [0.0, 0.0, 0.0], [0.0, 4.6e-05, 8.510154], [0.0, 9.2e-05, 17.020308], [2.9195, 2.919546, 8.510154], [2.9195, 2.919592, 17.020308], [0.0, 2.3e-05, 4.255077], [0.0, 6.9e-05, 12.765231], [0.0, 0.000115, 21.275385], [2.9195, 2.919523, 4.255077], [2.9195, 2.919569, 12.765231], [2.9195, 2.919615, 21.275385], [2.919559, 1.1e-05, 2.127538], [2.919559, 5.7e-05, 10.637692], [2.919559, 0.000103, 19.147846], [5.838941, 2.919511, 2.127538], [5.838941, 2.919557, 10.637692], [5.838941, 2.919603, 19.147846], [2.919441, 3.4e-05, 6.382615], [2.919441, 8e-05, 14.892769], [5.9e-05, 2.919534, 6.382615], [5.9e-05, 2.91958, 14.892769], [5.9e-05, 2.919626, 23.402923], [1.083986, 1.803766, 24.935641], [1.083986, 1.803766, 32.818072], [1.083986, 1.803766, 40.700503], [4.003486, 1.115987, 25.81142], [4.003486, 1.115987, 33.693851], [4.003486, 1.115987, 41.576282], [4.003486, 1.11586, 0.437889], [1.835514, 4.723266, 24.935641], [1.835514, 4.723266, 32.818072], [1.835514, 4.723266, 40.700503], [4.755014, 4.035486, 25.81142], [4.755014, 4.035486, 33.693851], [4.755014, 4.035486, 41.576282], [4.755014, 4.03536, 0.437889], [0.69258, 0.191812, 27.344139], [0.69258, 0.191812, 35.22657], [0.69258, 0.191812, 43.109001], [2.22692, 3.111312, 27.344139], [2.22692, 3.111312, 35.22657], [2.22692, 3.111311, 43.109001], [1.083986, 1.803766, 29.752636], [1.083986, 1.803766, 37.635067], [1.083986, 1.803766, 45.517498], [4.003486, 1.115986, 28.876857], [4.003486, 1.115987, 36.759288], [4.003486, 1.115986, 44.641719], [1.835514, 4.723266, 29.752636], [1.835514, 4.723266, 37.635067], [1.835514, 4.723266, 45.517498], [4.755014, 4.035486, 28.876857], [4.755014, 4.035486, 36.759288], [4.755014, 4.035486, 44.641719], [5.14642, 5.647442, 23.402923], [5.14642, 5.647442, 31.285354], [5.14642, 5.647442, 39.167785], [5.14642, 5.647442, 47.050216], [3.61208, 2.727941, 31.285354], [3.61208, 2.727942, 39.167785], [3.61208, 2.727942, 47.050216], [0.0, 0.000127, 25.373531], [0.0, 0.000127, 33.255962], [0.0, 0.000127, 41.138393], [2.9195, 2.919626, 25.373531], [2.9195, 2.919626, 33.255962], [2.9195, 2.919626, 41.138393], [2.9195, 2.9195, 0.0], [0.0, 0.000127, 29.314746], [0.0, 0.000127, 37.197177], [0.0, 0.000127, 45.079608], [2.9195, 2.919626, 29.314746], [2.9195, 2.919626, 37.197177], [2.9195, 2.919626, 45.079608], [2.948356, 5.647228, 27.344139], [2.948356, 5.647228, 35.22657], [2.948356, 5.647228, 43.109001], [5.810144, 2.727728, 27.344139], [5.810144, 2.727728, 35.22657], [5.810144, 2.727728, 43.109001], [2.890644, 0.192026, 23.402923], [2.890644, 0.192026, 31.285354], [2.890644, 0.192026, 39.167785], [2.890644, 0.192026, 47.050216], [0.028856, 3.111525, 31.285354], [0.028856, 3.111525, 39.167785], [0.028856, 3.111525, 47.050216]]}, "structure_after_relaxing_A": {"symbols": ["O", "O", "O", "O", "O", "O", "O", "O", "O", "O", "O", "O", "O", "O", "O", "O", "O", "O", "O", "O", "O", "O", "O", "O", "O", "O", "O", "O", "O", "O", "O", "O", "O", "Zr", "Zr", "Zr", "Zr", "Zr", "Zr", "Zr", "Zr", "Zr", "Zr", "Zr", "Ba", "Ba", "Ba", "Ba", "Ba", "Ba", "Ba", "Ba", "Ba", "Ba", "Ba", "O", "O", "O", "O", "O", "O", "O", "O", "O", "O", "O", "O", "O", "O", "O", "O", "O", "O", "O", "O", "O", "O", "O", "O", "O", "O", "O", "O", "O", "O", "O", "O", "O", "O", "O", "O", "O", "O", "O", "Sc", "Sc", "Sc", "Sc", "Sc", "Sc", "Sc", "Sc", "Sc", "Sc", "Sc", "Sc", "Sc", "Bi", "Bi", "Bi", "Bi", "Bi", "Bi", "Bi", "Bi", "Bi", "Bi", "Bi", "Bi", "Bi"], "cell": [[5.839, 0.0, 0.0], [0.0, 5.839, 0.0], [0.0, 0.000127, 49.020824]], "positions": [[1.182085, 1.716335, 48.662505], [1.30317, 1.616388, 8.51029], [1.308763, 1.603933, 16.936468], [4.22267, 1.303204, 8.510017], [4.239439, 1.317124, 17.031119], [1.567203, 4.551788, 48.789639], [1.61633, 4.535888, 8.51029], [1.604181, 4.51738, 16.983143], [4.53583, 4.222704, 8.510017], [4.507424, 4.242106, 17.066263], [0.151486, 0.1119, 2.12209], [5.83897, 5.7e-05, 10.637692], [0.125797, 0.028857, 19.128345], [2.751972, 2.880668, 2.157766], [2.91953, 2.919557, 10.637692], [2.791668, 2.826386, 19.125314], [1.59245, 1.320742, 4.372256], [1.61633, 1.303227, 12.765094], [1.592231, 1.294375, 21.501927], [4.498659, 1.573399, 4.22535], [4.53583, 1.616411, 12.765368], [4.514478, 1.550534, 21.092495], [1.323775, 4.250947, 4.297643], [1.30317, 4.222727, 12.765094], [1.338045, 4.211758, 21.274498], [4.271665, 4.491476, 4.184958], [4.22267, 4.535911, 12.765368], [4.30821, 4.412795, 21.03878], [5.799375, 5.829087, 6.38598], [3e-05, 8e-05, 14.892769], [2.951624, 2.941878, 6.388478], [2.91947, 2.91958, 14.892769], [3.192994, 2.71805, 23.336681], [5.800492, 5.836699, 0.047382], [0.0, 4.6e-05, 8.510154], [0.010531, 5.83841, 17.02054], [2.9195, 2.919546, 8.510154], [2.907183, 2.908289, 17.005403], [0.010685, 0.005518, 4.284931], [0.0, 6.9e-05, 12.765231], [5.819391, 5.816891, 21.261187], [2.907517, 2.911137, 4.251093], [2.9195, 2.919569, 12.765231], [2.936631, 2.926112, 21.212014], [2.921064, 5.815844, 2.193907], [2.919559, 5.7e-05, 10.637692], [2.923376, 5.832837, 19.147371], [0.005334, 2.91861, 2.170661], [5.838941, 2.919557, 10.637692], [5.831444, 2.916, 19.108618], [2.925703, 5.830699, 6.398487], [2.919441, 8e-05, 14.892769], [5.836376, 2.917007, 6.391878], [5.9e-05, 2.91958, 14.892769], [0.012315, 2.936013, 23.263418], [1.407998, 1.517151, 24.991596], [1.083986, 1.803766, 32.818072], [1.082613, 1.799102, 40.689076], [4.090414, 1.078399, 25.492336], [4.003486, 1.115987, 33.693851], [4.008934, 1.115607, 41.58526], [4.015948, 1.161337, 0.139455], [1.92965, 4.719139, 25.162821], [1.835514, 4.723266, 32.818072], [1.829656, 4.717369, 40.675836], [4.742796, 3.97128, 25.819101], [4.755014, 4.035486, 33.693851], [4.759928, 4.030461, 41.562246], [4.55041, 4.216622, 0.300646], [0.616884, 0.061906, 27.362469], [0.69258, 0.191812, 35.22657], [0.689563, 0.202461, 43.099972], [2.333404, 3.239735, 27.389806], [2.22692, 3.111312, 35.22657], [2.191825, 3.093681, 43.068992], [1.17137, 1.811726, 29.753262], [1.083986, 1.803766, 37.635067], [1.071595, 1.759077, 45.47244], [4.244905, 1.333107, 28.799862], [4.003486, 1.115987, 36.759288], [3.944031, 1.100865, 44.671179], [1.8996, 4.762799, 29.745751], [1.835514, 4.723266, 37.635067], [1.537414, 4.479887, 45.60438], [4.81525, 4.055577, 28.948796], [4.755014, 4.035486, 36.759288], [4.628486, 4.08025, 44.589243], [5.510226, 5.700554, 23.339121], [5.147565, 5.635478, 31.291011], [5.14642, 5.647442, 39.167785], [5.224366, 5.788288, 47.028109], [3.637254, 2.764626, 31.315174], [3.61208, 2.727942, 39.167785], [3.37338, 2.638612, 47.019762], [0.004843, 5.764625, 25.342362], [0.0, 0.000127, 33.255962], [0.021487, 5.830217, 41.136367], [2.942732, 2.90563, 25.385337], [2.9195, 2.919626, 33.255962], [2.915082, 2.933357, 41.131035], [2.967261, 3.004429, 0.084516], [5.820982, 0.059824, 29.321313], [0.0, 0.000127, 37.197177], [0.014494, 5.797022, 45.068884], [2.959175, 2.909016, 29.356059], [2.9195, 2.919626, 37.197177], [2.888306, 2.95218, 45.037767], [2.730558, 5.468042, 27.214129], [2.948356, 5.647228, 35.22657], [2.99562, 5.681954, 43.099928], [5.711017, 2.748813, 27.473469], [5.810144, 2.727728, 35.22657], [5.808613, 2.722783, 43.12311], [2.875617, 0.433498, 23.62249], [2.864449, 0.175936, 31.313235], [2.890644, 0.192026, 39.167785], [3.086001, 0.473928, 47.183234], [0.023757, 3.141043, 31.283217], [0.028856, 3.111525, 39.167785], [0.279774, 3.117994, 47.01162]]}}, "run_times": ["r²SCAN relaxation of a strained layer in the DFT code, 4 runs (20 atoms): 30 to 68 s each on 16 vCPUs (AMD EPYC, Intel Xeon).", "r²SCAN bands and permittivity of a strained layer in the DFT code, 2 runs (20 atoms): 112 to 131 s each on 16 vCPUs (Intel Xeon).", "r²SCAN, HSE06, dielectric-dependent hybrid and spin–orbit levels of a strained layer in the DFT code, 2 runs (20 atoms): 126 to 315 s each on 16 vCPUs (AMD EPYC, Intel Xeon).", "r²SCAN relaxation of the superlattice (120 atoms): 1,021 s on 16 vCPUs (Intel Xeon).", "r²SCAN relaxation of the superlattice (120 atoms): 404 s on 16 vCPUs (Intel Xeon)."]}